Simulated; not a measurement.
{"formula": "LaRu2CP", "space_group": "Cmcm", "property": "plasma frequency and Fermi velocity", "method": {"name": "r²SCAN", "program": "The DFT code and BoltzTraP2 26.3.1", "known_error": "In our tests on 28 metals, its plasma frequencies missed the measured ones by 13% in the median and were mostly too high, most of all in the magnets Fe and FeSn, at 1.7 and 2.6 times the measured."}, "notes": ["BoltzTraP2 interpolated the bands from 1463 irreducible k-points. The sums over the Fermi surface are at 300 K, without spin–orbit coupling. The plasma frequency is Drude's, unscreened. All electrons are taken to have one mean free path λ, which isn't calculated. Correlations that make electrons heavier are left out."], "structure": {"cell": {"a": 3.974, "b": 10.979, "c": 7.164}, "sites": [["La", "4c", 0, 0.4515, 0.25], ["Ru", "8f", 0, 0.1668, 0.0547], ["C", "4a", 0, 0, 0], ["P", "4c", 0, 0.729, 0.25]], "relaxed_in": "r²SCAN", "starting_structure": "a calculated one, made by putting other elements into a structure from the Materials Project or the Crystallography Open Database and relaxing it with the learned potential PET-OMat"}, "values": {"plasma_frequency_eV": 3.08, "rms_fermi_velocity_1e5_m_per_s": 4.2, "resistivity_times_mean_free_path_1e-16_ohm_m2": 22.8, "lowest_plasma_frequency_eV": 2.16, "highest_plasma_frequency_eV": 3.91, "resistivity_times_mean_free_path_along_best_axis_1e-16_ohm_m2": 14.4, "resistivity_times_mean_free_path_along_worst_axis_1e-16_ohm_m2": 45.6}, "ground_state": {"method": "r²SCAN", "program": "dft", "energy_above_hull_meV_per_atom": 16, "magnetic_order": "none"}, "notes_on_the_results": {"notes": ["The plasma frequency is 3.91 eV along c, 2.92 along a and 2.16 along b, with a root mean square of 3.08. On their own k-mesh, these sums have 0.32 states per eV and atom at the Fermi level.", "The resistivity times λ is 14.4 × 10⁻¹⁶ Ω m² along c, 24.7 along a and 45.6 along b, with a harmonic mean of 22.8."]}, "run_times": {"this_property": ["r²SCAN single point with band energies, 7 runs (10 atoms, 300 k-points): from 10 s (bands at 102 k-points) to 31 s (bands at 1,463 k-points) on 16 vCPUs (AMD EPYC), summing to 1.9 min.", "BoltzTraP2, band interpolation and Boltzmann transport, 4 runs (10 atoms, 5 bands): from 3 s (102 irreducible k-points) to 11 s (1,463 irreducible k-points) on 4 vCPUs (AMD EPYC), summing to 22 s.", "Together these used 32 vCPU-minutes."]}}